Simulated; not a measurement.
{"formula": "Sc2FeCo2", "space_group": "Immm", "property": "altermagnetism and spin splitting", "method": {"name": "r²SCAN", "program": "dft", "known_error": "Its classing of a given order agreed with a second analysis for all 137 antiferromagnets in our tests, so it is as sure as the calculated order and structure."}, "notes": ["The remaining notes are on the crystal's structure and ground state.", "r²SCAN puts the magnetic metals Cr, Fe and Co too low in energy beside many of their compounds, so one that has been made can seem unstable, most of all where that element is among its competing phases.", "r²SCAN can give a metal moments that are too large, or that the real one lacks, and can choose the wrong order."], "values": {"is_altermagnet": false, "largest_spin_moment_within_a_sphere_μB": 2.72}, "structure": {"cell": {"a": 3.876, "b": 5.043, "c": 7.916}, "sites": [["Sc", "4i", 0, 0, 0.2959], ["Fe", "2b", 0, 0.5, 0.5], ["Co", "4g", 0, 0.2726, 0]], "relaxed_in": "r²SCAN", "starting_structure": "a calculated one from the Alexandria database"}, "ground_state": {"method": "r²SCAN", "program": "dft", "energy_above_hull_meV_per_atom": 94, "magnetic_order": "antiferromagnetic"}, "notes_on_the_results": {"notes": ["In the calculated order, spins are parallel out to 3.88 Å, and opposed in all of the Co–Fe pairs at 4.12 Å and in none at 4.15 Å. The real crystal's pattern can be another.", "It isn't an altermagnet, since a translation takes one spin's atoms to the other's, which makes the two spins' bands the same at every k-point. None of the orders that were searched is one."]}}